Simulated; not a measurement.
{"formula": "LaYPd4Al2", "space_group": "P-6m2", "property": "relaxed structure and formation energy", "method": {"name": "r²SCAN", "program": "dft", "known_error": "On alloys and other crystals with few anions or none in our tests, it missed measured formation enthalpies by 0.05 eV per atom and volumes by 1.5% on average. Its competing phases and elements may have used any of our builds. Put on one zero, their energies agreed within 0.13 meV per atom in nine of ten, but about one magnetic run in fifty ended in another state."}, "notes": ["A learned potential took the relaxation's first steps, and DFT finished it. No distortion of lower symmetry was looked for, except any that an order of spins or orbitals brings, so the crystal may be unstable against one.", "The hull is built from a list of measured and predicted phases of these elements, in the same method. Most of those were relaxed by a learned potential and then loosely by DFT, which in a few left the potential's cell as it was.", "In our tests the cohesive energies of 22 transition metals missed by 0.4 eV per atom on average, and a compound carries its elements' errors in proportion.", "The states at the Fermi level are averaged over about 0.1 eV.", "A label such as Pd1 counts that element's sites, in the structure's order.", "Our list of phases has no other structure of this formula, so none was compared."], "structure": {"cell": {"a": 4.384, "c": 9.485}, "sites": [["La", "1a", 0, 0, 0], ["Y", "1d", "1/3", "2/3", 0.5], ["Pd", "2g", 0, 0, 0.3327], ["Pd", "2h", "1/3", "2/3", 0.1905], ["Al", "2i", "2/3", "1/3", 0.2637]], "relaxed_in": "r²SCAN", "before_relaxation": {"source": "a calculated one from the Open Quantum Materials Database", "space_group": "P-6m2", "cell": {"a": 4.406, "c": 9.326}, "sites": [["La", "1a", 0, 0, 0], ["Y", "1d", "1/3", "2/3", 0.5], ["Pd", "2g", 0, 0, 0.3326], ["Pd", "2h", "1/3", "2/3", 0.1851], ["Al", "2i", "2/3", "1/3", 0.2611]]}}, "values": {"formation_energy_eV_per_atom": -0.927, "energy_above_hull_meV_per_atom": 7, "cohesive_energy_eV_per_atom": 4.88, "band_gap_eV": 0.0, "states_at_fermi_level_per_eV_per_atom": 0.46, "unenhanced_sommerfeld_coefficient_mJ_per_K2_per_mol_of_atoms": 1.09, "density_g_per_cm3": 7.44, "volume_Å3_per_atom": 19.73, "magnetic_order": "none", "dimensions_of_bonding": 3, "is_polar": false, "nearest_neighbours_Å": {"Pd–Al": 2.61, "Y–Pd": 2.94, "La–Pd": 3.11}, "neighbours": {"La": "8 Pd (6 at 3.11 and 2 at 3.16 Å) and 6 Al at 3.56 Å", "Y": "8 Pd (2 at 2.94 and 6 at 2.99 Å) and 6 Al at 3.38 Å", "Pd1": "3 Al at 2.61 Å, 4 Pd (3 at 2.87 and 1 at 3.17 Å), 3 Y at 2.99 Å and 1 La at 3.16 Å", "Pd2": "3 Al at 2.62 Å, 3 Pd at 2.87 Å, 1 Y at 2.94 Å and 3 La at 3.11 Å", "Al": "6 Pd (3 at 2.61 and 3 at 2.62 Å), 3 Y at 3.38 Å and 3 La at 3.56 Å [distorted icosahedron]"}, "lowest_mixture_of_other_formulas": [{"formula": "YPd3Al2", "space_group": "P6_3/mmc", "share_of_atoms": 0.75, "formation_energy_eV_per_atom": -0.964, "structure_is_from": "OQMD"}, {"formula": "LaPd", "space_group": "Cmcm", "share_of_atoms": 0.25, "formation_energy_eV_per_atom": -0.844, "structure_is_from": "the Materials Project"}], "energy_above_that_mixture_meV_per_atom": 7}, "notes_on_the_results": {"notes": ["The formation energy is relative to double hcp La, hcp Y (ferromagnetic in r²SCAN, unlike the real metal; the moments lower that metal by about 40 meV per Y atom), fcc Pd (ferromagnetic in r²SCAN, unlike the real metal; the moments lower that metal by about 10 meV per Pd atom) and fcc Al.", "The relaxed crystal is itself among the listed phases, one from OQMD.", "No lower state came from starting with parallel spins."]}, "run_times": {"relaxation_and_ground_state": ["The learned potential PET-MAD, first guess at the structure, which DFT may not use (8 atoms): 16 s on 4 vCPUs (AMD EPYC).", "r²SCAN single point, 5 runs (8 atoms): from 9 s (256 k-points, light settings) to 16 s (726 k-points) on 4 vCPUs (AMD EPYC), summing to 67 s.", "r²SCAN relaxation (8 atoms, 324 k-points, 5 steps): 25 s on 4 vCPUs (AMD EPYC).", "r²SCAN single point with band energies (8 atoms, 405 k-points, bands at 128 k-points): 23 s on 4 vCPUs (AMD EPYC).", "Together these used 8.7 vCPU-minutes."]}}